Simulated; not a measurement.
{"formula": "Al2Ge2O7", "space_group": "C2/c", "property": "point defect", "of": {"defect": "Ge on Al's site"}, "method": {"name": "r²SCAN supercell at one k-point, searched from several starting structures in PBEsol, corrected for its size, and set against HSE06's band edges", "program": "VASP 6.6.1, with our DFT code for the band edges and the permittivity, and pydefect 0.10.1 for the correction", "known_error": "This sort of defect wasn't checked systematically, but donors' levels deeper than 0.1 eV were 0.4 eV from measured ones on average, and anion vacancies' 0.6 eV; formation energies were 0.5 eV off for Schottky and Frenkel pairs, nearly all in halides, and a like calculation of neutral oxygen vacancies was 0.8 eV off."}, "notes": ["Charges from +1 to −1 were calculated, in a supercell of 88 atoms whose images lie 9.8 Å apart. There, at one mean-value k-point, away from Γ, VASP relaxed ten defect structures with PBEsol, and then, with r²SCAN, the best at each charge that the defect held. A relaxation stops, often at its first step in the second functional, once it is predicted to gain under 4 meV more in the first or 8 meV in the second, and that gain is counted. One that runs out of steps may have up to 50 meV left. The size correction (after Kumagai and Oba) uses a static permittivity of 6.1 to 9.1 by axis.", "The remaining notes are on the crystal's structure and ground state.", "The gap in r²SCAN is typically 20 to 30% too narrow, by our tests."], "caution": "Some of these results are doubtful; see the notes after them.", "values": {"host_band_gap_eV": 5.62, "stable_charges": null, "transition_levels": [{"charges": "+1/0", "above_valence_band_eV": null, "below_conduction_band_eV": null}, {"charges": "0/-1", "above_valence_band_eV": null, "below_conduction_band_eV": null}], "formation_energy_with_fermi_level_at_valence_band_top_eV": {"+1": -2.65, "0": null, "-1": 6.16}, "formation_energy_with_fermi_level_in_mid_gap_eV": 0.16, "growth_for_these_energies": {"favours_the_defect": "most", "chemical_potentials_from_elements_at_0_K_eV": {"Ge": 0.0, "Al": -4.23}, "in_equilibrium_with": ["the phases into which the crystal would decompose, in its place", "elemental Ge", "solid GeO₂ from the Materials Project"]}, "opposite_growth": {"chemical_potentials_from_elements_at_0_K_eV": {"Ge": -3.25, "Al": -6.67}, "in_equilibrium_with": ["the phases into which the crystal would decompose, in its place", "O₂ gas at 1000 K and 1 bar", "solid Al₂GeO₅ (structure by analogy)"], "adds_to_formation_energy_eV": 0.81}, "unpaired_electrons": {"+1": 0, "0": 1, "-1": 0}}, "structure": {"cell": {"a": 7.159, "b": 7.742, "c": 9.716, "beta": 110.5}, "sites": [["Al", "8f", 0.1706, 0.0769, 0.4788], ["Ge", "8f", 0.2406, 0.2518, 0.7945], ["O", "4e", 0, 0.6657, 0.25], ["O", "8f", 0.1008, 0.0831, 0.1026], ["O", "8f", 0.2111, 0.2723, 0.3714], ["O", "8f", 0.2135, 0.4314, 0.1016]], "relaxed_in": "r²SCAN", "starting_structure": "a measured one from the Crystallography Open Database"}, "ground_state": {"method": "r²SCAN", "program": "our DFT code", "energy_above_hull_meV_per_atom": 28, "magnetic_order": "none"}, "notes_on_the_results": {"notes": ["Aligned by the mean electrostatic potential, HSE06's valence-band top lies 0.86 eV below r²SCAN's, and its conduction-band bottom 0.30 eV above r²SCAN's, whose gap is 4.46 eV with the supercell's settings. Unless it is said below, a deep level stays put while those edges move, so its depth changes by that edge's shift.", "The charges' crossing (+1/−1) lies 4.41 eV above the valence-band top.", "At a charge of +1, it has 5 O at 1.75 to 1.91 Å, where Al had 5 O at 1.74 to 1.92 Å. At a charge of −1, it has 5 O at 2.04 to 2.30 Å, where Al had 5 O at 1.74 to 1.92 Å, and lies 0.5 Å off the site, and one O atom has moved 1.8 Å off its site. At a charge of 0 the defect has the localised electron. 36% of its orbital is on one Ge, with 47% in all on five O nearby. The Ge's 5 bonds to O, of 1.75 to 1.91 Å, lengthen by between 0.10 and 0.16 Å.", "These energies put the crystal 28 meV per atom above its competing phases of other formulas, which is within the functional's error, so it is taken as level with them, which narrows the chemical potentials' range or fixes them.", "The following capture's numbers are only for information, and aren't settled, since the energy of one of its two charges isn't. At a charge of 0 the defect can capture a hole from the valence-band top, which frees 4.38 eV. The atoms then move, by 2.2 amu^½ Å in mass-weighted distance, and give 1.52 eV to phonons, so the emission peaks at 2.86 eV. Of that relaxation, 0.38 eV is the correction for the cell's size, mostly for the ions' polarisation beyond it. The motion and its forces are only those within the cell. By the forces that set off that motion, the phonons' mean energy is 78 meV, and so the Huang–Rhys factor is 19. That makes the band 0.81 eV wide at half its height in the cold, and 0.85 eV at 300 K. The two states' parabolas cross 1.3 eV up, which is the classical barrier to capture without light. Any error in HSE06's gap passes into these energies.", "At a charge of 0 the electron is loosely trapped. In our tests such ones came out up to 1.1 eV deeper than in HSE06, so that charge's energy and levels aren't settled.", "These numbers aren't settled, and are only for information. The charges that came out stable are +1, 0 and −1. With the Fermi level at the valence-band top, the formation energy came out at 1.72 eV at a charge of 0. A localised carrier's energy is from an orbital of the distorted cell without it, and moves with its band edge from r²SCAN to HSE06. Counted from the valence-band top, the runs put the level (+1/0) at 4.38 eV and the level (0/−1) at 4.44 eV.", "O₂ is taken as no richer than at 1000 K and 1 bar, and all else is at 0 K. With the Fermi level less than 2.65 eV above the valence-band top its energy is below zero, so it would form until it had pushed the Fermi level back.", "Only the nearest neighbours are listed, so longer bonds may be left out. HSE06 often makes so wide a gap too narrow, by a few tenths of an eV or, in the widest, by over 2 eV, so levels may lie further from one edge or both than is given, and one just inside the true gap may be missed. The edges' error also passes into the formation energies of charged states, and of those with a shallow or localised carrier."]}, "run_times": {"this_property": ["Our DFT code, r²SCAN single point (22 atoms, 45 k-points): 7 s on 4 vCPUs (AMD EPYC 9R45).", "Our DFT code, HSE06 single point with band energies (22 atoms, 30 k-points, bands at 1 k-point): 48 s on 16 vCPUs (AMD EPYC).", "Our DFT code, r²SCAN single point with band energies (22 atoms, 75 k-points, bands at 4 k-points): 14 s on 4 vCPUs (AMD EPYC).", "Our DFT code, r²SCAN DFPT Γ-point phonons, permittivity and Born charges with their ground state (22 atoms, 45 k-points, further k-points of its own for the field's response): 35 s on 16 vCPUs (AMD EPYC).", "pydefect, finite-size charge corrections, 14 runs: 2 to 4 s each on 4 vCPUs, summing to 30 s.", "Its runs, timed or not, include those on the perfect crystal, and any on an element, but not those behind its hull of competing phases."]}}